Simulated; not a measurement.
{"formula": "Ag3Mg2USe6", "space_group": "C2/m", "property": "altermagnetism and spin splitting", "method": {"name": "r²SCAN", "program": "dft", "known_error": "Its classing of a given order agreed with a second analysis for all 137 antiferromagnets in our tests, so it is as sure as the calculated order and structure."}, "notes": ["These values belong to the calculated collinear order, which may well not be the real one, and another order would have others.", "The values leave out spin–orbit coupling.", "The remaining notes are on the crystal's structure and ground state.", "A partly filled 5f shell has several states in r²SCAN, and a calculation can end in one that is up to 0.1 eV per atom above the lowest, with another gap and another ranking of the magnetic orders.", "The moments on uranium are the spins alone, without the orbital moment, which opposes the spin and is usually as large or larger. The real moments on uranium, and their order, may be quite different, or they may vanish.", "r²SCAN puts the filled 5f levels of uranium too high and the empty ones too low, so the real gap may be much wider than r²SCAN's.", "r²SCAN can choose the wrong magnetic order, or give one to a crystal that really has none."], "structure": {"cell": {"a": 6.915, "b": 11.931, "c": 6.829, "beta": 108.2}, "sites": [["Ag", "2a", 0, 0, 0], ["Ag", "4g", 0, 0.3498, 0], ["Mg", "4h", 0, 0.1701, 0.5], ["U", "2d", 0, 0.5, 0.5], ["Se", "4i", 0.2298, 0, 0.7283], ["Se", "8j", 0.2409, 0.3311, 0.74]], "relaxed_in": "r²SCAN", "starting_structure": "a calculated one from the Alexandria database"}, "values": {"is_altermagnet": false, "largest_spin_moment_within_a_sphere_μB": 1.47}, "ground_state": {"method": "r²SCAN", "program": "dft", "energy_above_hull_meV_per_atom": 24, "magnetic_order": "antiferromagnetic"}, "notes_on_the_results": {"notes": ["In the calculated order, spins are parallel out to 6.83 Å, and opposed in half of the U–U pairs at 6.90 Å and in all at 6.91 Å. The real crystal's pattern can be another.", "It isn't an altermagnet, since a translation takes one spin's atoms to the other's, which makes the two spins' bands the same at every k-point. None of the orders that were searched is one."]}}